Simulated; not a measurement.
{"film": "amorphous In–Ga–Zn oxide (In:Ga:Zn = 3:2:1)", "defect": "two H in an oxygen vacancy", "method": "Plane-wave PAW DFT in VASP 6.6.1, with the potentials In_d, Ga_d_GW, Zn, O and H, at 450 eV, in a periodic amorphous cell of about 72 metal atoms, made self-consistent at the one k-point (¼, ¼, ¼). Each run begins with a rough one in PBEsol, which in a charged cell gives a BRMIX warning, as it starts from neutral atoms. Every run is a single point at a structure that r²SCAN relaxed in our DFT code, in a cell that a learned potential had quenched. A defect's structure is a minimum from a search about one site. It needn't be the lowest there, nor its charge the stable one. The cell has one defect for about 100 O, and a uniform background cancels any charge. Its O are matched to the perfect film's by the least movement, which also names any vacant site, and a distance from the defect is from the nearest of that site and its H. r²SCAN and LAK are meta-GGAs, and HSE06 is a screened hybrid. A quadrupole coupling, as NMR sees it, is C_Q = eQV_zz/h, where V_zz is the largest principal value in size of the electric field gradient at the nucleus, with the atoms at rest and no spin. η is that tensor's asymmetry, from 0 to 1, and near 1 the sign of C_Q means little. Q is 2.85783 for ²H, −25.58 for ¹⁷O, 772 for ¹¹⁵In, 107 for ⁷¹Ga and 122 for ⁶⁷Zn, in mb (Pyykkö, Mol. Phys. 116, 1328, 2018), the last good to 8%. The cores are frozen, so their polarisation is left out. The atoms described are any H, any hydroxyl's O, the nearest metal to any H on metal and, where electrons are trapped, the nearby metal or pair of metals whose spheres gain most s electrons in r²SCAN. Beside an H, those must also match the metals that hold the electrons in our DFT code. If that leaves no O or no metal, the most changed one is added, which is that within 4 Å whose 1s level the defect moves most, up or down. In, Ga and Zn count as bonded to O within 2.65, 2.35 and 2.5 Å, and to H within 2.45, 2.2 and 2.25, and H to O within 1.3.", "film's_making": "The film is modelled by 8 cubic, periodic and stoichiometric cells of 174 atoms, with no surface and no hydrogen of their own. A learned potential cooled each from a melt, at 10 K/ps from 1,900 to 700 K, at no pressure. r²SCAN relaxed the cells to zero pressure, though a cube keeps a shear stress of about 1 GPa, and aged them: it put a vacancy (neutral, and +2) or a proton at each O, or a hydride beside each metal atom, relaxed, undid that and relaxed again, and kept any form that was over 0.04 eV lower with no O–O or metal–metal bond. A wider search can still find lower ones. A sputtered or ALD film isn't made so, and its structure may differ.", "known_errors": "Against PySCF's r²SCAN with all electrons in 11 small molecules, the gradients at In, Ga and Zn were on average 10 to 12% too small with the usual potentials, and 2 to 4% with semicore ones, which free the next s and p shells. With either they were about 4% too small at O, and 3% too large at H. In four cells of amorphous InGaZnO₄, semicore potentials raised In's by 10%, Ga's by 9% and Zn's by 4%. No value here is corrected for that. In five defects' cells with the usual potentials, a cutoff of 600 eV or four k-points moved an element's in r²SCAN by under 1% on average. No larger cell was tried, and no second code has repeated a film.", "lab_check": "Against seven measured couplings of Zn, Ga and O in crystalline oxides and hydroxides, r²SCAN's median miss was 20%, which misses our bar of 15%, LAK's 20% and HSE06's 18%. r²SCAN's were 20 to 26% too small at three Ga, 43% at the one Zn, and up to 17% too large at three O. With semicore potentials, which we tried afterwards, its median miss was 18%. We found none at In or H, or in a film.", "series": "Quadrupole couplings: pairs of H in oxygen vacancies in amorphous In–Ga–Zn oxide (In:Ga:Zn = 3:2:1)", "cell": {"name": "cell 8, site 126", "atoms_with_no_defect": "In36 Ga24 Zn12 O102", "side_Å": 13.08, "film's_density_g/cm³": 6.15}, "charge": "0", "hydrogen_is": "two H on metals", "metals_about_the_vacant_site_in_the_perfect_film": "InGa2", "atoms_within_4_Å_of_the_defect_or_described_below,_by_their_numbers_in_this_cell,_xyz_in_Å": "the vacant site: 0.20 0.26 -0.47; H 173: 0.00 0.00 0.00; H 174: 0.52 1.69 -1.13; Ga 56: 0.17 1.41 -2.58; Ga 50: -1.20 0.50 1.11; In 15: 1.25 -1.47 0.23; O 147: -0.48 -1.48 1.88; O 171: 3.04 2.03 -0.40; O 135: -1.68 2.12 0.32; O 118: 0.05 2.99 -3.57; O 80: 1.77 0.90 -3.55; O 74: 2.25 -0.33 1.77; O 131: 1.04 2.40 1.64; O 93: -2.83 -0.27 0.68; O 151: 2.80 -0.89 -1.23; O 75: -1.02 0.19 -3.20; Zn 68: 1.01 4.38 -2.64; In 19: 3.40 1.06 -2.20; O 141: 1.61 4.63 -0.88; Ga 36: 2.58 1.49 1.25; O 170: -0.95 0.97 2.91; In 2: 0.88 4.40 0.99; In 27: 0.85 -0.64 3.37; O 97: 1.13 -3.15 -1.13; O 158: -2.78 2.73 -2.52; O 99: -1.15 -2.49 -2.64; In 11: -3.45 1.52 -0.62; O 120: 1.36 -3.20 1.59; In 9: 3.59 4.11 -0.59; Zn 71: 1.14 2.27 -5.01", "nuclei": [{"nucleus": "²H of atom 173", "is": "an H on metal", "neighbours_(and_how_many_O_each_metal_has)": "Ga at 1.71 Å (4 O), In at 1.95 Å (5 O); nearest O at 2.44 and 2.73 Å; H at 2.10 Å", "C_Q_MHz": {"r²SCAN": 0.058, "LAK": 0.06, "HSE06": 0.061}, "η": {"r²SCAN": 0.34, "LAK": 0.34, "HSE06": 0.32}}, {"nucleus": "²H of atom 174", "is": "an H on metal", "neighbours_(and_how_many_O_each_metal_has)": "Ga at 1.51 Å (3 O); nearest O at 2.65 and 2.67 Å; H at 2.10 Å", "C_Q_MHz": {"r²SCAN": 0.086, "LAK": 0.09, "HSE06": 0.086}, "η": {"r²SCAN": 0.04, "LAK": 0.03, "HSE06": 0.04}}, {"nucleus": "¹⁷O of atom 118", "is": "the most changed O within 4 Å", "neighbours_(and_how_many_O_each_metal_has)": "Ga at 1.88 Å (3 O), Zn at 1.93 Å (4 O), Zn at 1.95 Å (4 O), In at 2.29 Å (6 O)", "from_the_defect_Å": 2.81, "in_the_perfect_film": "Ga at 1.84 Å (4 O), Zn at 1.89 Å (4 O), Zn at 1.97 Å (4 O)", "moved_from_there_Å": 0.71, "in_the_perfect_film_in_r²SCAN": {"C_Q_MHz": -4.38, "η": 0.61}, "C_Q_MHz": {"r²SCAN": -1.18, "LAK": -1.21, "HSE06": -1.27}, "η": {"r²SCAN": 0.35, "LAK": 0.36, "HSE06": 0.4}}, {"nucleus": "⁷¹Ga of atom 50", "is": "the nearest metal to an H on metal", "neighbours": "O at 1.85, 1.87, 1.88 and 2.24 Å; H at 1.71 Å; nearest metal In at 3.02 Å", "from_the_defect_Å": 1.71, "in_the_perfect_film": "O at 1.86, 1.88, 1.93, 1.95 and 2.20 Å; nearest metal In at 3.00 Å", "moved_from_there_Å": 0.2, "in_the_perfect_film_in_r²SCAN": {"C_Q_MHz": 3.2, "η": 1.0}, "C_Q_MHz": {"r²SCAN": -5.1, "LAK": -5.1, "HSE06": -5.6}, "η": {"r²SCAN": 0.59, "LAK": 0.55, "HSE06": 0.67}}, {"nucleus": "⁷¹Ga of atom 56", "is": "the nearest metal to an H on metal", "neighbours": "O at 1.82, 1.88 and 1.94 Å; H at 1.51 Å; nearest metal Zn at 2.76 Å", "from_the_defect_Å": 1.51, "in_the_perfect_film": "O at 1.83, 1.84, 1.86 and 1.95 Å; nearest metal Zn at 2.87 Å", "moved_from_there_Å": 0.59, "in_the_perfect_film_in_r²SCAN": {"C_Q_MHz": 23.9, "η": 0.71}, "C_Q_MHz": {"r²SCAN": -38.1, "LAK": -38.0, "HSE06": -38.8}, "η": {"r²SCAN": 0.73, "LAK": 0.73, "HSE06": 0.74}}], "other_atoms_within_4_Å": {"columns": "the atom (and its neighbours), its distance from the defect in Å, C_Q in MHz in the perfect film in r²SCAN, the same here in r²SCAN, LAK and HSE06, and η here in r²SCAN", "rows": ["In 15 (5 O and 1 H, was 6 O) 1.95 136 148 143 156 0.51", "O 147 (In2Ga2) 2.44 3.31 2.79 2.70 2.87 0.86", "O 171 (In2Ga) 2.65 4.80 5.61 5.21 5.84 0.47", "O 135 (In2Ga) 2.67 3.77 4.32 3.95 4.52 0.56", "O 80 (InGa2Zn) 2.84 -2.71 2.16 1.92 2.37 0.82", "O 74 (In3Ga) 2.88 -1.63 1.94 1.80 2.03 0.65", "O 131 (In2Ga) 2.90 4.15 3.88 3.61 4.06 0.74", "O 93 (InGa2) 2.92 5.34 5.24 4.86 5.49 0.52", "O 151 (In2Ga2) 2.94 -2.58 -2.62 -2.45 -2.81 0.25", "O 75 (InGa2) 2.99 5.43 5.22 4.92 5.41 0.58", "Zn 68 (4 O) 3.12 16.4 17.0 17.3 17.4 0.80", "In 19 (6 O) 3.13 199 180 178 188 0.90", "O 141 (In2Zn) 3.15 4.19 5.03 4.65 5.25 0.54", "Ga 36 (4 O) 3.16 20.7 22.1 22.2 22.8 0.36", "O 170 (In2Ga2) 3.22 -3.09 3.52 3.27 3.65 0.66", "In 2 (6 O) 3.45 314 300 297 315 0.72", "In 27 (6 O) 3.53 -133 -121 -120 -128 0.91", "O 97 (In2Ga2) 3.54 3.07 3.26 3.08 3.37 0.31", "O 158 (In4) 3.73 3.26 2.73 -2.52 2.94 0.95", "O 99 (InGa2) 3.75 6.14 5.94 5.52 6.17 0.11", "In 11 (6 O) 3.82 -160 -181 -180 -190 0.59", "O 120 (In3Ga) 3.82 -2.14 2.35 2.23 2.47 0.78", "In 9 (6 O) 3.95 147 124 122 131 0.76", "Zn 71 (4 O) 3.98 27.1 27.0 27.3 27.6 0.71"]}, "run_times": ["r²SCAN ground state, with core levels and field gradients, in VASP, 2 runs (174 to 175 atoms): 703 to 730 s each on 16 vCPUs (Intel Xeon).", "LAK ground state, with core levels and field gradients, in VASP (175 atoms): 696 s on 16 vCPUs (AMD EPYC).", "HSE06 ground state, with core levels and field gradients, in VASP (175 atoms): 3,735 s on 16 vCPUs (AMD EPYC)."]}